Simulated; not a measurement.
{"formula": "Tm5Pt4", "space_group": "Pnma", "property": "Bader charges", "method": {"name": "r²SCAN, with Bader's analysis of the density", "program": "our DFT code", "known_error": "In our tests on ten compounds of lanthanides with 4f in the core, our DFT code's charge on the lanthanide was 0.03 to 0.08 e higher than VASP's, and no other element's differed by more."}, "notes": ["Sites are numbered by element in the order of the structure's list, and are given only where an element's atoms differ by 0.05 e or more.", "A Bader charge is not an oxidation state: in a salt it's usually smaller, and in an alloy it also counts how the atoms share the space.", "Our own script averages the atoms' charges, and gives any maximum of the density on a bond between two like atoms of a non-metal or metalloid to those atoms.", "Electrons between the atoms, as in an electride, count as an atom's unless the density has a maximum there.", "The values leave out spin–orbit coupling.", "The remaining notes are on the crystal's structure and ground state.", "Tm is calculated as trivalent, with its 4f electrons held in the core, so their moment and levels are left out. Its PAW file is pslibrary's, regenerated with an added f projector that was set by agreement with VASP.", "The ground state's values with spin–orbit coupling are our DFT code's without it, plus the changes that VASP finds in r²SCAN, since our DFT code can't add it with our PAW files that hold 4f electrons in the core."], "values": {"mean_charges_e": {"Tm": 1.62, "Pt": -2.02}, "charges_of_unlike_sites_e": {"Tm1": 1.54, "Tm2": 1.67, "Tm3": 1.6, "Pt1": -1.92, "Pt2": -1.89, "Pt3": -2.13}, "mean_basin_volumes_Å3": {"Tm": 15.5, "Pt": 29.7}}, "structure": {"cell": {"a": 7.362, "b": 14.318, "c": 7.442}, "sites": [["Tm", "4c", 0.1854, 0.25, 0.0101], ["Tm", "8d", 0.0015, 0.0924, 0.3195], ["Tm", "8d", 0.1535, 0.6225, 0.1657], ["Pt", "4c", 0.05, 0.25, 0.6129], ["Pt", "4c", 0.322, 0.25, 0.3561], ["Pt", "8d", 0.1871, 0.0408, 0.9653]], "relaxed_in": "r²SCAN", "starting_structure": "a calculated one from the Materials Project"}, "ground_state": {"method": "r²SCAN", "program": "our DFT code", "energy_above_hull_meV_per_atom": 0, "magnetic_order_without_4f_moments": "none"}, "run_times": {"this_property": ["Our DFT code, r²SCAN single point with Bader charges (36 atoms, 144 k-points): 2.3 min on 16 vCPUs (Intel Xeon)."]}}